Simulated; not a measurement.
{"formula": "CdTe", "space_group": "F-43m", "property": "relaxed structure and ground state", "method": {"name": "B3LYP", "program": "dft", "in_general": "The crystal is relaxed with density functional theory in a plane-wave PAW code, using B3LYP, a hybrid functional that was fitted to molecules, with a fifth of exact exchange, with spin. DFT starts from a learned potential's guess (PET-MAD or PET-OMat) where that lies near the starting structure, and from the starting structure too where the guess goes far. A few collinear magnetic orders are tried wherever a moment survives, and the relaxation keeps the starting symmetry unless such an order lowers it. All this is at 0 K, for perfectly ordered crystals, without zero-point energy, spin–orbit coupling, a Hubbard U or long-range dispersion forces. Here r²SCAN relaxes each crystal first and searches its magnetic orders. B3LYP then relaxes it again on a coarser k-mesh, and its energy is corrected to the usual mesh by the change that r²SCAN shows between the two. In HSE06, where we tested it, that leaves an error of about 2 meV per atom in an insulator, and up to 20 in a metal. Where both functionals give a crystal no moments and a gap of over 0.15 eV, and r²SCAN shows that the coarser mesh displaces its structure, that is corrected in the same way.", "caveats": ["Spin–orbit coupling, which is left out, may narrow this gap. In our tests on 257 tellurides, pooled over methods from PBE and r²SCAN to hybrids and G₀W₀, it took 0.2 eV off the gap in the median, and up to 0.6."]}, "values": {"volume_Å3_per_atom": 37.27, "density_g_per_cm3": 5.35, "formation_energy_eV_per_atom": -0.654, "band_gap_eV": 1.49, "least_direct_gap_eV": 1.49, "magnetic_order": "none"}, "structure": {"cell": {"a": 6.681}, "sites": [["Cd", "4a", 0, 0, 0], ["Te", "4c", 0.25, 0.25, 0.25]], "relaxed_in": "B3LYP", "starting_structure": "a measured one from the Crystallography Open Database", "before_relaxation": {"space_group": "F-43m", "cell": {"a": 6.48}, "sites": [["Cd", "4a", 0, 0, 0], ["Te", "4c", 0.25, 0.25, 0.25]]}}, "measured": ["Measured at an unlisted temperature: a = 6.480 Å (Wyckoff, Crystal Structures, volume 1, 1963; COD 9008840). The relaxed volume is 9.6% larger."], "notes_on_the_results": {"notes": ["Relaxed CdTe: space group F-43m, 2 atoms in the primitive cell, 37.27 Å³ per atom, 5.35 g/cm³", "Neighbours: Cd has 4 Te at 2.89 Å [CdTe₄ tetrahedron]. Te has 4 Cd at 2.89 Å.", "Formation energy: −0.654 eV per atom, from hcp Cd (space group P6_3/mmc) and trigonal Te (space group P3_121).", "Magnetism: no moments.", "r²SCAN had relaxed the crystal to 35.25 Å³ per atom.", "Band gap (B3LYP): 1.49 eV, direct, at Γ. Spin–orbit coupling, which is left out, may narrow this gap. In our tests on 257 tellurides, pooled over methods from PBE and r²SCAN to hybrids and G₀W₀, it took 0.2 eV off the gap in the median, and up to 0.6. On this structure r²SCAN's gap is 0.99 eV, and direct."]}, "run_times": {"this_calculation": ["r²SCAN single point, 3 runs (2 atoms): from 1 s (4×4×4 k-mesh) to 12 s (5×5×5 k-mesh, spin-polarised) on 4 vCPUs, summing to 15 s.", "r²SCAN relaxation, 2 runs (2 atoms, 4 steps): 7 s (5×5×5 k-mesh) and 8 s (8×8×8 k-mesh) on 4 vCPUs (Intel Xeon).", "B3LYP relaxation (2 atoms, 4×4×4 k-mesh, 5 steps): 58 s on 16 vCPUs (Intel Xeon).", "r²SCAN single point with band energies, 2 runs (2 atoms, 7×7×7 k-mesh): 3 s (bands at 72 k-points) and 5 s (bands at 2 k-points) on 4 vCPUs.", "B3LYP single point (2 atoms, 6×6×6 k-mesh): 6 s on 16 vCPUs (Intel Xeon).", "Together these used 20 vCPU-minutes."]}}